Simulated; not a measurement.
{"formula": "Sc3MgC4", "space_group": "Immm", "property": "orbital make-up of the electronic states", "method": {"name": "r²SCAN, with Löwdin's projections of the states", "program": "our DFT code", "known_error": "In our tests on 61 crystals, our DFT code and VASP agreed within 0.05 eV on a centre and 1 point on a share nine times in ten, but another choice of orbitals often changes a share by 10 to 60% of itself, and typically moves a centre by 0.1 eV, or by 0.3 for an early metal's d and 0.7 for a metal's p."}, "notes": ["Our DFT code projects the states on free atoms' orbitals, made orthogonal by Löwdin's method, and our own script averages over energy, so counts and shares are approximate.", "A shell's centre is the mean energy of the middle 80% of its filled states, over all its element's atoms, and its marks are the means around their 10% and 90% points. Its count includes its share of the bonds, so a formally empty shell has one too.", "Energies are from the Fermi level, and states are counted down to −17 eV. A shell may have gaps between its marks, so its centre is a mean and needn't be a level. Weight in a distant band can pull a mark far out, and the centre too.", "Densities of states are of both spins, and are converged to about 5%, except beside narrow peaks and in dips. Those at the Fermi level are averaged over about 0.1 eV, so beside a steep edge they take in its tail.", "The rest of the states lies in shells that aren't named, such as most elements' outer s, or in no orbital, as between the atoms. Most metals' empty p shells aren't projected on, so their neighbours' counts and shares take in part of that weight.", "The d shell of Sc is wide enough to take in part of the neighbours' states, so its weight in the filled states and at the Fermi level can be too high."], "structure": {"cell": {"a": 3.394, "b": 4.606, "c": 12.4}, "sites": [["Sc", "2a", 0, 0, 0], ["Sc", "4j", 0.5, 0, 0.3105], ["Mg", "2c", 0.5, 0.5, 0], ["C", "8l", 0, 0.3463, 0.3682]], "relaxed_in": "r²SCAN", "starting_structure": "a calculated one from the Alexandria database"}, "values": {"filled_shells": {"Sc 3d": {"electrons_per_atom": 1.9, "centre_eV": -2.69, "lower_mark_eV": -8.3, "upper_mark_eV": -0.4}, "C 2p": {"electrons_per_atom": 3.4, "centre_eV": -4.43, "lower_mark_eV": -9.0, "upper_mark_eV": -1.2}}, "states_at_the_fermi_level_per_eV_per_atom": 0.24, "mean_states_per_eV_per_atom_in_ranges_from_the_fermi_level": {"−1.5 to 0 eV": 0.38, "−0.3 to 0 eV": 0.3, "0 to 0.3 eV": 0.22, "0 to 1.5 eV": 0.31}, "shares_at_the_fermi_level_percent": {"Sc 3d": 52, "C 2p": 42, "the rest": 7}, "states_at_the_fermi_level_per_eV_per_atom_of_its_element": {"Sc 3d": 0.33, "C 2p": 0.2}}, "ground_state": {"method": "r²SCAN", "program": "our DFT code", "energy_above_hull_meV_per_atom": 30, "magnetic_order": "none"}, "notes_on_the_results": {"notes": ["Within 1.5 eV of the Fermi level the density of states, per eV and atom and averaged over about 0.1 eV, is highest (0.52) at −1.15 eV. It stays above half of that from −2.03 to −0.08 eV, which reaches beyond those 1.5 eV. Within 1.5 eV of the Fermi level it is lowest (0.21) at +0.25 eV."]}, "run_times": {"this_property": ["Our DFT code, r²SCAN single point with density of states (8 atoms, 11×11×11 k-mesh, 20×20×20 k-mesh for the density of states): 24 s on 16 vCPUs (AMD EPYC)."]}}